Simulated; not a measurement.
{"formula": "KCrS3", "space_group": "Immm", "property": "spin–orbit splittings at the band edges", "method": {"name": "r²SCAN with spin–orbit coupling", "program": "dft", "known_error": "In our tests on 11 semiconductors with no atom heavier than tellurium, r²SCAN's split-off energies were typically 5% under the measured ones (in Carrier and Wei, arXiv:cond-mat/0403409), while its gaps are usually too narrow, and its spin splittings have had only one test against measurement (Sakano et al., arXiv:1205.3005)."}, "notes": ["The bands, and so the gap, were made self-consistent with spin–orbit coupling, with no atom moved.", "The crystal has an inversion, which with time reversal keeps every level twofold, so no band's spins are split.", "Coordinates of k are in the reciprocal axes of the conventional cell."], "caution": "The crystal's structure or ground state is in some doubt; see the notes after the results.", "values": {"r²SCAN_gap_without_the_coupling_eV": 1.09, "r²SCAN_gap_with_the_coupling_eV": 1.09, "valence_top_at": "near k = (0.6, 0, 0)", "conduction_bottom_at": "near k = (0.72, 0, 0)", "valence_spin_splitting_meV": 0, "valence_spin_splitting_coefficient_α_eV_Å": 0, "conduction_spin_splitting_meV": 0, "conduction_spin_splitting_coefficient_α_eV_Å": 0}, "structure": {"cell": {"a": 6.81, "b": 8.182, "c": 8.849}, "sites": [["K", "4g", 0, 0.2616, 0], ["Cr", "4i", 0, 0, 0.3523], ["S", "4h", 0, 0.2096, 0.5], ["S", "8m", 0.2507, 0, 0.2264]], "relaxed_in": "r²SCAN+rVV10", "starting_structure": "a calculated one from the Open Quantum Materials Database"}, "ground_state": {"method": "r²SCAN+rVV10", "program": "dft", "energy_above_hull_meV_per_atom": 196, "magnetic_order": "none"}, "notes_on_the_results": {"notes": ["Without the coupling, neither edge is a threefold level that lies clear of the other bands, so no split-off energy is given.", "The remaining notes are on the crystal's structure and ground state.", "The crystal's relaxation began in space group C2/m with 10 atoms in the primitive cell, and ended within 0.03 Å of the higher symmetry of space group Immm.", "At its size, the gap in r²SCAN+rVV10 is typically 20 to 40% too narrow, by our tests, and can be under half the real one."]}, "run_times": {"this_property": ["r²SCAN single point, 2 runs (10 atoms): 5 s (45 k-points) and 13 s (180 k-points) on 4 vCPUs (Intel Xeon).", "r²SCAN single point with band energies, 2 runs (10 atoms, 45 k-points): 9 s (bands at 40 k-points) and 14 s (bands at 70 k-points) on 4 vCPUs (Intel Xeon).", "r²SCAN+SOC single point with band energies (10 atoms, 45 k-points, with a search for the band edges over many further k-points): 10 s on 16 vCPUs (Intel Xeon).", "Together these used 5.4 vCPU-minutes."]}}